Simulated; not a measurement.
{"formula": "PbCu3V2O8Cl2", "space_group": "Ibam", "property": "dielectric response", "method": {"name": "r²SCAN finite displacements for the vibrations and the Born charges, by forces and Berry phases, and HSE06 perturbation theory for the electronic permittivity, at 0 K, in its magnetic order", "program": "dft", "known_error": "In our tests of this method on magnetic insulators in which HSE06 gave a value, most of them with a U, the electronic permittivity was typically 5% from the measured one (12 crystals, whose mean errors reached 10%), and the static one typically 7% (15, many measured at room temperature, whose mean errors reached 21%)."}, "notes": ["Perturbation theory here doesn't take r²SCAN with spin, so the electronic permittivity is HSE06's, on the same structure.", "The indices and the reflectance, at normal incidence, hold well below the gap and above the vibrations, and the polarisability is by Clausius and Mossotti's relation. A single permittivity is a mean over directions, and the single index and the reflectance follow from the mean electronic permittivity. The principal indices are listed lowest first, and the birefringence is their spread.", "Tensors have x along a and y in the plane of a and b, and a Born tensor is that of the atom at its site's listed position, with a row for each direction of the field. An element's sites are numbered in the structure's order.", "The listed frequencies are harmonic, at Γ and transverse, with each degenerate set given once. Stability away from Γ wasn't calculated.", "The values leave out spin–orbit coupling.", "The remaining notes are on the crystal's structure and ground state.", "r²SCAN can choose the wrong magnetic order, or give one to a crystal that really has none."], "caution": "Some of these results are doubtful; see the notes after them.", "values": {"static_permittivity": 15.2, "electronic_permittivity": 4.41, "ionic_permittivity": 10.8, "refractive_index": 2.1, "principal_refractive_indices": [2.031, 2.104, 2.162], "birefringence": 0.131, "reflectance_below_the_gap": 0.126, "electronic_polarisability_Å3_per_formula_unit": 29.3, "static_permittivity_tensor": [[11.3, 0, 0], [0, 16.4, 0], [0, 0, 17.9]], "electronic_permittivity_tensor": [[4.12, 0, 0], [0, 4.43, 0], [0, 0, 4.67]], "born_charges_e": [{"site": "Pb", "mean": 3.51, "tensor": [[2.4, 0, 0], [0, 4.49, 0], [0, 0, 3.66]]}, {"site": "Cu1", "mean": 2.3, "tensor": [[1.74, 0.17, 0], [1.09, 3.04, 0], [0, 0, 2.12]]}, {"site": "Cu2", "mean": 2.42, "tensor": [[2.88, -0.39, 0], [-0.21, 1.88, 0], [0, 0, 2.5]]}, {"site": "V", "mean": 4.21, "tensor": [[3.77, 0, -0.34], [0, 3.96, 0], [-0.79, 0, 4.9]]}, {"site": "O1", "mean": -2.05, "tensor": [[-1.71, -0.51, 0.96], [-0.27, -1.96, 0.96], [1.2, 1.39, -2.48]]}, {"site": "O2", "mean": -1.94, "tensor": [[-1.93, 0.72, -1.06], [0.59, -2.1, 0.56], [-1.08, 0.74, -1.79]]}, {"site": "Cl", "mean": -1.56, "tensor": [[-1.45, -0.32, 0], [-0.14, -1.49, 0], [0, 0, -1.74]]}], "infrared_active_frequencies_cm-1": [37, 44, 73, 85, 87, 92, 99, 116, 125, 136, 136, 140, 155, 176, 193, 221, 226, 236, 249, 251, 268, 294, 298, 321, 353, 359, 393, 394, 432, 435, 457, 463, 715, 774, 820, 826, 874, 889], "permittivity_that_each_adds": [0.05, 1.49, 1.81, 0.69, 1.25, 0.85, 0.01, 1.44, 0.23, 0.2, 0.05, 0.28, 0.17, 0.02, 0.04, 0.33, 0.05, 0.05, 0.01, 0.01, 0.04, 0.02, 0.12, 0.0, 0.0, 0.22, 0.05, 0.02, 0.0, 0.0, 0.07, 0.21, 0.32, 0.23, 0.22, 0.13, 0.06, 0.08], "other_optical_frequencies_cm-1": [41, 56, 64, 91, 100, 111, 113, 114, 116, 124, 125, 126, 128, 139, 144, 159, 161, 172, 183, 186, 196, 203, 204, 218, 226, 236, 252, 256, 269, 308, 310, 338, 354, 356, 357, 360, 384, 386, 400, 405, 414, 435, 448, 467, 484, 710, 740, 766, 816, 820, 826, 860, 863, 877, 885], "highest_polar_longitudinal_frequency_cm-1": 931}, "measured": ["Measured: refractive index 2.29 (leningradite, single crystal, at 589 nm, middle principal value).", "Measured: refractive index 2.35 (leningradite, single crystal, at 589 nm, greatest principal value)."], "structure": {"cell": {"a": 8.927, "b": 11.133, "c": 9.29}, "sites": [["Pb", "4a", 0, 0, 0.25], ["Cu", "4d", 0.5, 0, 0], ["Cu", "8j", 0.2495, 0.3294, 0], ["V", "8g", 0, 0.2955, 0.25], ["O", "16k", 0.098, 0.3897, 0.1343], ["O", "16k", 0.1145, 0.2023, 0.3433], ["Cl", "8j", 0.1875, 0.0842, 0]], "relaxed_in": "r²SCAN", "starting_structure": "a measured one from the Crystallography Open Database"}, "ground_state": {"method": "r²SCAN", "program": "dft", "energy_above_hull_meV_per_atom": 0, "magnetic_order": "antiferromagnetic"}, "notes_on_the_results": {"notes": ["Of the 10.8 that the ions add to the mean permittivity, 1.81 comes from the vibration at 73 cm⁻¹ (kinetic energy 43% Cl and 37% O), 1.49 from that at 44 cm⁻¹ (66% Pb, 15% Cu and 10% O) and 1.44 from that at 116 cm⁻¹ (49% Cu and 44% Cl). The polar vibrations' mean frequency, weighted by what each adds and taken over inverse squares, is 81 cm⁻¹.", "The lowest optical vibration's kinetic energy is 38% Cu, 36% Pb and 11% O, and the highest one's 88% O and 12% V.", "Where the gap without exact exchange is narrow or closed, as it is here, HSE06's electronic permittivity can be far off.", "The structure's symmetry forbids piezoelectricity.", "For comparison, the crystal was relaxed again and calculated wholly in PBEsol, with a U of 7 eV on Cu and 2.4 eV on V. Its volume there is 0.1% smaller. Its gap on the k-mesh is then 1.31 eV. That gives a mean electronic permittivity of 5.37 and no firm static one, with the lowest vibration at 19 cm⁻¹. That relaxation, and any run in PBEsol with phonons or Berry phases, count in this record's times, but not in its values.", "The remaining notes are on the crystal's structure and ground state.", "Learned potentials relaxed some other structures of this formula and put them higher, and DFT didn't calculate them, so one may still be lower.", "Without a U, the gap in r²SCAN of a compound with moments on an open d shell can be several times too narrow."]}, "run_times": {"this_property": ["r²SCAN finite-difference Γ-point phonons with their ground state (64 atoms, 36 k-points, spin-polarised): 54 min on 16 vCPUs (AMD EPYC).", "r²SCAN single point with Berry-phase polarisation, 28 runs (64 atoms, 80 k-points, spin-polarised): 2.9 to 13 min each on 16 vCPUs, summing to 3.5 h.", "HSE06 single point (64 atoms, 8 k-points, spin-polarised): 4.5 min on 16 vCPUs (Intel Xeon).", "HSE06 DFPT permittivity and Born charges with their ground state (64 atoms, 8 k-points, further k-points of its own for the field's response, spin-polarised): 43 min on 32 vCPUs (Intel Xeon).", "PBEsol+U single point, 3 runs (64 atoms, spin-polarised): from 24 s (18 k-points) to 38 s (54 k-points) on 16 vCPUs (AMD EPYC), summing to 94 s.", "PBEsol+U search for the lowest filling of the orbitals (64 atoms, 4 k-points, spin-polarised, light settings): 3.7 min on 4 vCPUs (Intel Xeon).", "PBEsol+U relaxation (64 atoms, 18 k-points, spin-polarised, 7 steps): 44 s on 16 vCPUs (AMD EPYC).", "PBEsol+U single point with band energies, 2 runs (64 atoms, 54 k-points, spin-polarised): 35 s (bands at 8 k-points) and 1.9 min (bands at 48 k-points) on 16 vCPUs (AMD EPYC).", "PBEsol+U DFPT Γ-point phonons, permittivity and Born charges with their ground state (64 atoms, 36 k-points, further k-points of its own for the field's response, spin-polarised): 43 min on 16 vCPUs (Intel Xeon).", "Together these used 107 vCPU-hours."]}}